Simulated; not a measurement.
{"step": "SiOH* → OH* + Si*", "face": "Ru(10-15)", "about": "Part of a network of reactions for the thermal atomic layer deposition of Ru on itself. The slab was cut from the crystal at rev-vdW-DF2's lattice (a = 2.711, c = 4.276 Å), and is 7.2 Å thick, with its lowest 50% of atoms held. It has narrow (0001) terraces, between steps of both close-packed sorts. In rev-vdW-DF2's tests of this slab with Cl, CO and an adatom, a finer k-mesh than the energies' moved an energy of adsorption by up to 0.01 eV (0.6%), a wider cell (where the site was the same) by 0.01 eV (0.6%), and more held layers by 0.13 eV (7.0%), where the percentages are of those energies' mean size.", "method": "Plane-wave PAW DFT in our DFT code. rev-vdW-DF2 made the structures and vibrations, from starts that learned potentials proposed, and r²SCAN+rVV10, optB88-vdW and RPBE are single points on those structures. optB88-vdW is close kin to rev-vdW-DF2, so their agreement shows little, and RPBE has no dispersion, so it binds large fragments too weakly. A star marks what is adsorbed. Each fragment is alone in its cell on a clean face, where a film that grows is crowded and rough. Energies are electronic, with no zero-point energy unless they say so. The slab is Ru80, with its lowest 40 atoms held, in a cell of 1.35 nm² by 22.5 Å, with a dipole correction. Its k-mesh is 2×2 shifted for structures and 3×3 for energies, which are extrapolated from a Gaussian smearing of 0.2 eV. Each energy had a search for lower electronic states. rev-vdW-DF2's also tested for a magnet, and the other methods have spin only where it found one. Wavenumbers are with the slab held still, so by the reduced mass the stretch of a bond to one of its atoms is too low, by up to about half where that atom is much the lighter. Reactants and products are each at their lowest found, and apart, from runs that aren't among those timed here. Atoms count as bonded within 1.22 times the sum of their covalent radii plus 0.1 Å, and hollows of different stacking aren't told apart.", "search": "The learned potential PET-MAD began 18 scans and 40 guesses with the bonds half made, and refined the lowest, which it also tried at 24 other places. Another learned potential climbed from 32 copies of the lowest tops. DFT tried 4 of the lowest paths, and a lower one may exist. Moves between sites and conformers are taken to be faster than the step. One calculator jumped between all these structures, which is the likely cause of any warning on its trajectory's energy.", "known_errors": ["Against 15 barriers of small molecules on Ru, Rh, Ir and NiAl, derived from measurements (three are those of functionals that match molecular beams, one of them RPBE), the mean absolute error was 0.41 eV (46% of the mean size) in rev-vdW-DF2, 0.50 (55%) in r²SCAN+rVV10, 0.35 (39%) in optB88-vdW and 0.16 (18%) in RPBE. On average rev-vdW-DF2 put the 7 from the gas 0.56 eV (77%) too low, the 5 splittings on the surface 0.29 eV (31%) too low and the 3 recombinations 0.28 eV (22%) too high. In rev-vdW-DF2, 29 differences between them of over 0.2 eV (0.87 on average) were 58% off, and 86% had the right sign. So rev-vdW-DF2 missed our pass mark (0.2 eV and 25%, with differences under 50% off and 85% right in sign). RPBE met it. Trends between faces are barely tested. No measured case had a halogen, a precursor or a large ligand, or was on Mo or a silicide.", "A random 162 steps were searched again on PET-MAD alone, about three times as hard and from another seed. In rev-vdW-DF2 its top was over 0.1 eV lower (about 14% of a typical barrier) in 24, and that much higher in 11. Only 10 of the lower ones were converged saddles that lead to the products, and those were at most 0.5 eV lower.", "As a test of the program alone, VASP made r²SCAN+rVV10 single points on the same structures for 1099 steps of smaller fragments without spin. Its barriers differed from our DFT code's by a mean 0.004 eV (0.6% of their mean size), and by at most 0.03."], "outcome": "The top is a saddle that was converged on DFT's forces, with a negative curvature along its mode. DFT relaxations from its two sides gave the structures before and after it. Those could stop at 0.05 eV/Å, so either may be a shelf and no true minimum.", "top_above_the_reactants_eV": {"rev-vdW-DF2": 0.96, "r²SCAN+rVV10": 1.09, "optB88-vdW": 0.96, "RPBE": 1.04, "range": "0.13 eV, 13% of their mean size (0.13 eV without RPBE)"}, "reaction_energy_eV": {"rev-vdW-DF2": -0.03, "r²SCAN+rVV10": -0.03, "optB88-vdW": -0.01, "RPBE": 0.08, "range": "0.11 eV, of values near zero (0.02 eV without RPBE)", "signs": "too near zero to tell"}, "rates": {"about": "By transition-state theory, at kT/h over the highest in free energy of the top and the two sides, with no tunnelling, diffusion or count of equivalent paths. Where two fragments meet, a constant is per site, and is to be multiplied by both coverages. The adsorbate's atoms vibrate harmonically on a rigid slab, with imaginary modes and those under 50 cm⁻¹ raised to that, which understates the entropy of what is loosely bound.", "°C": [200, 300, 400], "forward": {"rev-vdW-DF2_zero_point_change_to_the_top_eV": -0.03, "rev-vdW-DF2_prefactor_over_the_top_at_300_°C_per_s": "3.1e+12", "log10_rate_constant_per_s": {"rev-vdW-DF2": [2.5, 4.3, 5.5], "r²SCAN+rVV10": [1.2, 3.2, 4.6], "optB88-vdW": [2.5, 4.3, 5.5], "RPBE": [1.6, 3.5, 4.9], "range": [1.3, 1.1, 0.9], "range_without_RPBE": [1.3, 1.1, 0.9]}}, "backward": {"rev-vdW-DF2_zero_point_change_to_the_top_eV": -0.03, "rev-vdW-DF2_prefactor_over_the_top_at_300_°C_per_s": "8.4e+12", "log10_rate_constant_per_s": {"rev-vdW-DF2": [2.7, 4.5, 5.8], "r²SCAN+rVV10": [1.3, 3.3, 4.8], "optB88-vdW": [2.8, 4.6, 5.9], "RPBE": [3.0, 4.7, 6.0], "range": [1.7, 1.4, 1.2], "range_without_RPBE": [1.5, 1.3, 1.1]}}}, "in_rev-vdW-DF2": {"apart": {"SiOH*": "Si to 5 Ru", "OH*": "O to 2 Ru", "Si*": "Si to 5 Ru"}, "along_the_path": {"before": {"eV_against_the_top_on_the_structures_mesh": -0.98, "parting_O1–Si3_Å": 1.66, "bonded": "Si to 5 Ru"}, "top": {"eV_against_the_top_on_the_structures_mesh": 0.0, "parting_O1–Si3_Å": 2.56, "bonded": "O to 1 Ru; Si to 5 Ru"}, "after": {"eV_against_the_top_on_the_structures_mesh": -0.87, "parting_O1–Si3_Å": 3.61, "bonded": "O to 2 Ru; Si to 5 Ru"}}, "at_the_top": {"bonds_to_the_slab_Å": {"O1–Ru(s)": [1.99], "Si3–Ru(s)": [2.39, 2.45, 2.53, 2.54, 2.71]}, "own_bonds_Å": {"O1–H2": 0.98}, "bader_charge_e": -0.04, "bader_charges_e": {"O1": -1.02, "H2": 0.54, "Si3": 0.45}, "work_function_eV": {"clean": 4.87, "with_it": 5.01}, "d_band_centre_of_the_bonded_atoms_when_clean_eV": -1.45, "largest_move_of_a_slab_atom_Å": 0.11, "wavenumbers_cm-1": "180i 74 178 224 280 390 468 698 3565", "structure_Å": "O1 0.00 0.00 1.68; H2 -0.61 -0.76 1.64; Si3 -1.49 1.65 0.42; Ru(s) 0.86 0.41 -0.07; Ru(s) -1.40 0.17 -1.52; Ru(s) -1.71 2.98 -1.56; Ru(s) -3.77 1.33 -0.66; Ru(s) 0.49 3.15 -0.09"}}, "run_times": ["a search for a fragment's poses with the learned potential PET-MAD (83 atoms): 179 s on 16 vCPUs (AMD EPYC).", "a search for a step's saddles with the learned potential PET-MAD (83 atoms): 915 s on 16 vCPUs (AMD EPYC).", "rev-vdW-DF2 search for a saddle and its ends in our DFT code, with the learned potential PET-MAD choosing the steps, 2 runs (83 atoms): 1,487 to 3,811 s each on 16 vCPUs (Intel Xeon).", "rev-vdW-DF2 relaxation of a slab in our DFT code (80 atoms): 45 s on 16 vCPUs (AMD EPYC).", "rev-vdW-DF2 single point on a slab in our DFT code, with a search for lower electronic states, 3 runs (80 to 83 atoms): 29 to 432 s each on 16 vCPUs (AMD EPYC).", "r²SCAN+rVV10 single point on a slab in our DFT code, with a search for lower electronic states, 2 runs (80 to 83 atoms): 156 to 436 s each on 16 vCPUs (AMD EPYC, Intel Xeon).", "optB88-vdW single point on a slab in our DFT code, with a search for lower electronic states, 2 runs (80 to 83 atoms): 54 to 147 s each on 16 vCPUs (AMD EPYC, Intel Xeon).", "RPBE single point on a slab in our DFT code, with a search for lower electronic states, 2 runs (80 to 83 atoms): 37 to 48 s each on 16 vCPUs (AMD EPYC).", "searches for saddles and their ends with a learned potential, and not DFT (83 atoms): 19 s on one shared H100.", "rev-vdW-DF2 force constants of an adsorbate by finite differences in our DFT code (83 atoms): 1,066 s on 16 vCPUs (Intel Xeon)."]}